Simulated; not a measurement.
{"fragment": "Al(iPr-amd)I", "formula": "AlC8H17N2I", "abbreviations": {"iPr-amd": "N,N'-diisopropylacetamidinate, C8H17N2"}, "face": "Ni₂Al₃(10-11)", "about": "Part of a network of reactions for the thermal atomic layer deposition of Ni2Al3 on itself. The slab was cut from the crystal at rev-vdW-DF2's lattice (a = 4.023, c = 4.895 Å), and is 8.5 Å thick, with its lowest 56% of atoms held and Al outermost. In rev-vdW-DF2 it had the lowest surface energy of 27 endings of 9 low-index faces that aren't polar, each in its smallest cell, at chemical potentials midway between those of the film's equilibria with its two neighbouring solids. In rev-vdW-DF2's tests of this slab with Cl, CO and an adatom, a finer k-mesh than the energies' moved an energy of adsorption by up to 0.01 eV (0.9%), a wider cell (where the site was the same) by 0.01 eV (0.9%), and more held layers by 0.04 eV (2.9%), where the percentages are of those energies' mean size.", "method": "Plane-wave PAW DFT. rev-vdW-DF2 made the structures and vibrations, from starts that learned potentials proposed, and r²SCAN+rVV10, optB88-vdW and RPBE are single points on those structures. optB88-vdW is close kin to rev-vdW-DF2, so their agreement shows little, and RPBE has no dispersion, so it binds large fragments too weakly. A star marks what is adsorbed. Each fragment is alone in its cell on a clean face, where a film that grows is crowded and rough. Energies are electronic, with no zero-point energy unless they say so. The slab is Al96Ni48, with its lowest 80 atoms held, in a cell of 1.93 nm² by 27.5 Å, with a dipole correction. Its k-mesh is 2×2 shifted for structures and 3×3 for energies, which are extrapolated from a Gaussian smearing of 0.2 eV. Each energy had a search for lower electronic states. rev-vdW-DF2's also tested for a magnet, and the other methods have spin only where it found one. Free molecules and solids were relaxed in rev-vdW-DF2 too, in cells and meshes of their own, and each method has one cutoff for them and the slab. Atoms count as bonded within 1.22 times the sum of their covalent radii plus 0.1 Å, and hollows of different stacking aren't told apart. Wavenumbers are with the slab held still, so by the reduced mass the stretch of a bond to one of its atoms is too low, by up to about half where that atom is much the lighter.", "search": "The learned potential PET-MAD relaxed 112 starts, which were made by docking it at random sites. It then tried 96 changes to the lowest. Another learned potential relaxed 144 more starts. DFT relaxed 4 of the proposed structures.", "known_errors": ["Against 9 binding energies of H, O and small molecules on Ru, Rh and Ir, derived from measurements, the mean absolute error was 0.33 eV (29% of the mean size) in rev-vdW-DF2, 0.49 (43%) in r²SCAN+rVV10, 0.33 (29%) in optB88-vdW and 0.29 (25%) in RPBE. In rev-vdW-DF2, all of them were too strong. RPBE's error is mostly that of NH₃ and two alkanes, which it binds too weakly or not at all. In rev-vdW-DF2, 7 differences between them of over 0.2 eV (0.61 on average) were 25% off, and 100% had the right sign. So rev-vdW-DF2 missed our pass mark (0.2 eV and 25%, with differences under 50% off and 85% right in sign). Trends between faces are barely tested. No measured case had a halogen, a precursor or a large ligand, or was on Mo or a compound.", "In all 26 whole reactions that were checked against tabulated enthalpies (of metal halides, carbonyls and RuO₄), all four methods put the way from the gaseous precursor to the film too far uphill, by a mean 1.6 to 1.9 eV a molecule (47% to 57% of the mean size). Their spread doesn't show this error, and how it's shared among the steps is unknown.", "A random 75 early fragments were searched again, about three times as hard and from another seed. In rev-vdW-DF2 that found a state over 0.1 eV lower (3% of a mean formation energy) in 6 of them, by at most 0.8 eV. The larger ones among them had had about 50 to 65 starts on PET-MAD, where later ones have 112."], "first_starts_that_became_something_else_on_PET-MAD": {"Al(iPr-amd)* + I*": 26, "Al(CH3CH(CH3)NCCH3)(CH3CH(CH3)N)I*": 1}, "formation_energy_eV": {"reaction": "Al(solid) + 8 CH4(g) + 2 NH3(g) + HI(g) → Al(iPr-amd)I* + 11 H2(g)", "rev-vdW-DF2": 2.56, "r²SCAN+rVV10": 3.32, "optB88-vdW": 2.13, "RPBE": 6.41, "range": "4.28 eV, 119% of their mean size (1.19 eV without RPBE)", "signs": "agree"}, "in_rev-vdW-DF2": {"bonded": "Al to 3 Al; C to 1 Al; N to 1 Al (×2)", "bonds_to_the_slab_Å": {"Al1–Al(s)": [2.52, 3.05, 3.06], "C6–Al(s)": [2.08], "N7–Al(s)": [2.03], "N18–Al(s)": [2.02]}, "own_bonds_Å": {"Al1–C6": 2.51, "C2–C6": 1.52, "Al1–N7": 1.97, "C6–N7": 1.57, "N7–C8": 1.51, "C8–C10": 1.53, "C8–C14": 1.53, "Al1–N18": 1.97, "C6–N18": 1.57, "N18–C19": 1.51, "C19–C21": 1.53, "C19–C25": 1.53, "Al1–I29": 2.58}, "bader_charge_e": -1.92, "bader_charges_e": {"Al1": 1.31, "C2": 0.03, "C6": -0.12, "N7": -1.46, "C8": 0.32, "C10": 0.01, "C14": 0.0, "N18": -1.46, "C19": 0.32, "C21": 0.0, "C25": 0.01, "I29": -0.73}, "work_function_eV": {"clean": 3.88, "with_it": 3.82}, "largest_move_of_a_slab_atom_Å": 0.4, "poses_and_their_eV_above_it_on_the_structures_mesh": [["Al to 3 Al; C to 1 Al; N to 1 Al (×2)", 0.0], ["Al to 3 Al; C to 1 Al; N to 1 Al (×2)", 0.03], ["Al to 4 Al; N to 1 Al; I to 1 Al", 0.64]], "structure_Å": "Al1 0.00 0.00 2.29; C2 -2.90 1.96 3.22; H3 -3.93 1.60 3.16; H4 -2.53 1.73 4.23; H5 -2.97 3.05 3.14; C6 -2.07 1.40 2.08; N7 -1.96 -0.17 2.14; C8 -2.68 -0.90 3.24; H9 -2.47 -0.38 4.19; C10 -4.20 -1.01 3.06; H11 -4.43 -1.76 2.28; H12 -4.69 -0.08 2.78; H13 -4.66 -1.38 3.99; C14 -2.14 -2.33 3.38; H15 -1.05 -2.37 3.48; H16 -2.57 -2.80 4.28; H17 -2.44 -2.95 2.52; N18 -0.57 1.88 2.14; C19 -0.15 2.82 3.24; H20 -0.55 2.42 4.18; C21 1.37 2.86 3.36; H22 1.82 3.38 2.50; H23 1.82 1.86 3.44; H24 1.65 3.42 4.27; C25 -0.63 4.27 3.07; H26 -0.45 4.83 4.00; H27 -1.69 4.38 2.81; H28 -0.03 4.77 2.28; I29 0.96 -0.64 4.60; Al(s) 0.68 -0.45 -0.10; Al(s) -2.08 -0.88 0.25; Al(s) 0.03 2.27 0.25; Al(s) -2.77 1.87 0.18"}, "doubts": ["Some of these results are doubtful; see the notes after them."], "notes_on_the_results": {"doubts": ["In DFT 1 of its 4 starts didn't stay whole, and the lowest of those became Al(iPr-amd)* + I*, so this minimum may be a high and short-lived one, whose energy is no guide to how strongly the face binds it."]}, "run_times": ["a search for a fragment's poses with the learned potential PET-MAD (173 atoms): 1,687 s on 16 vCPUs (AMD EPYC).", "relaxations with a learned potential, and not DFT (173 atoms): 43 s on one shared H100.", "rev-vdW-DF2 relaxation of a slab, 5 runs (144 to 173 atoms): 128 to 815 s each on 16 vCPUs (AMD EPYC, Intel Xeon).", "rev-vdW-DF2 single point on a slab, with a search for lower electronic states, 2 runs (144 atoms): 99 to 707 s each on 16 vCPUs (AMD EPYC, Intel Xeon).", "r²SCAN+rVV10 single point on a slab, with a search for lower electronic states, 2 runs (144 to 173 atoms): 380 to 395 s each on 16 vCPUs (AMD EPYC, Intel Xeon).", "optB88-vdW single point on a slab, with a search for lower electronic states, 2 runs (144 to 173 atoms): 102 to 463 s each on 16 vCPUs (AMD EPYC, Intel Xeon).", "RPBE single point on a slab, with a search for lower electronic states, 2 runs (144 to 173 atoms): 76 to 105 s each on 16 vCPUs (AMD EPYC).", "a run of the DFT code that needed more memory (173 atoms): 267 s on 16 vCPUs (AMD EPYC).", "rev-vdW-DF2 single point on a slab, with a search for lower electronic states (173 atoms): 279 s on 32 vCPUs (AMD EPYC).", "rev-vdW-DF2 force constants of an adsorbate by finite differences in the DFT code, 5 runs (173 atoms): 1,401 to 4,266 s each on 16 vCPUs (AMD EPYC, Intel Xeon)."]}